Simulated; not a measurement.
{"formula": "BaFe12O19", "space_group": "P6_3/mmc", "property": "the band gap in LAK, TASK, mTASK or HLE17, semilocal stand-ins for a hybrid", "method": {"name": "a meta-GGA made for gaps, starting from the crystal as relaxed in r²SCAN+U (U = 2.5 eV on Fe)", "program": "VASP 6.6.1", "settings": {"functional": "LAK"}, "run_in": "LAK", "in_general": "Each meta-GGA is self-consistent on the ground state's structure and magnetic order, without spin–orbit coupling. Against measured gaps, our mean signed errors for s–p semiconductors and for insulators over 4.5 eV were: TASK +0.1 and −0.5 eV, mTASK +0.4 and +0.5, LAK −0.2 and −2.4, HLE17 −0.3 and −1.7, and r²SCAN −0.6 and −2.5. All were low for oxides with empty d shells, and TASK averaged −0.7 in oxides and fluorides. VASP gives the levels, and our own scripts find the band edges. Any check in GPAW calls Libxc through a wrapper of our own for LAK and HLE17, and makes some of its PAW files afresh."}, "values": {"band_gap_in_LAK_in_eV": 1.3, "excess_of_the_least_direct_gap_over_the_band_gap_in_LAK_in_eV": 0.41}, "structure": {"cell": {"a": 5.912, "c": 23.184}, "sites": [["Ba", "2c", "1/3", "2/3", 0.25], ["Fe", "2a", 0, 0, 0], ["Fe", "2b", 0, 0, 0.25], ["Fe", "4f", "1/3", "2/3", 0.5273], ["Fe", "4f", "1/3", "2/3", 0.6904], ["Fe", "12k", 0.1686, 0.3372, 0.1083], ["O", "4e", 0, 0, 0.1514], ["O", "4f", "1/3", "2/3", 0.0548], ["O", "6h", 0.818, 0.636, 0.25], ["O", "12k", 0.1566, 0.3132, 0.5521], ["O", "12k", 0.4977, -0.0046, 0.1494]], "relaxed_in": "r²SCAN+U (U = 2.5 eV on Fe)", "starting_structure": "a measured one from the Crystallography Open Database"}, "notes_on_the_results": {"notes": ["Band gap in LAK, by VASP, on the structure and in the magnetic order that r²SCAN+U gave: 1.30 eV, from the top of the valence bands at a point near k = (0.07, 0, 0) in the majority spin to the bottom of the conduction bands at Γ in the other. At their nearest, the two edges' k-points lie 0.08 Å⁻¹ apart. The least direct gap within one spin is 1.71 eV, at Γ. Here k is in the reciprocal axes of the conventional cell.", "Band gap in r²SCAN+U itself, by our DFT code in the ground state: 1.80 eV, from the top of the valence bands at Γ in the majority spin to the bottom of the conduction bands at Γ in the other.", "Moments within atomic spheres in LAK: Fe 3.67 to 3.91 μB (r²SCAN+U has 3.73 to 3.96), O 0.04 to 0.44 μB (r²SCAN+U has 0.03 to 0.38)."]}, "run_times": {"this_calculation": ["VASP, LAK ground state and band-edge search, including its r²SCAN start (64 atoms, 16 k-points, spin-polarised): 5.0 h on 16 vCPUs (AMD EPYC)."]}}